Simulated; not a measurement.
{"step": "Zn(C2H5)* + IrCl3* → Zn(C2H5)Cl* + IrCl2*", "face": "Ir(111)", "about": "Part of a network of reactions for the thermal atomic layer deposition of Ir on itself. The slab was cut from the crystal at rev-vdW-DF2's lattice (a = 3.859 Å), and is 11.1 Å thick, with its lowest 67% of atoms held. In rev-vdW-DF2's tests of this slab with Cl, CO and an adatom, a finer k-mesh than the energies' moved an energy of adsorption by up to 0.02 eV (1.0%), a wider cell (where the site was the same) by 0.05 eV (2.3%), and more held layers by 0.06 eV (2.9%), where the percentages are of those energies' mean size.", "method": "Plane-wave PAW DFT in our DFT code. rev-vdW-DF2 made the structures and vibrations, from starts that learned potentials proposed, and r²SCAN+rVV10, optB88-vdW and RPBE are single points on those structures. optB88-vdW is close kin to rev-vdW-DF2, so their agreement shows little, and RPBE has no dispersion, so it binds large fragments too weakly. A star marks what is adsorbed. Each fragment is alone in its cell on a clean face, where a film that grows is crowded and rough. Energies are electronic, with no zero-point energy unless they say so. The slab is Ir96, with its lowest 64 atoms held, in a cell of 1.03 nm² by 30 Å, with a dipole correction. Its k-mesh is 2×2 shifted for structures and 3×3 shifted for energies, which are extrapolated from a Gaussian smearing of 0.2 eV. Each energy had a search for lower electronic states. rev-vdW-DF2's also tested for a magnet, and the other methods have spin only where it found one. Wavenumbers are with the slab held still, so by the reduced mass the stretch of a bond to one of its atoms is too low, by up to about half where that atom is much the lighter. Reactants and products are each at their lowest found, and apart, from runs that aren't among those timed here. For a metal complex that any cycle doses, a whole silane, H2, O2, O3 and N2O, that is only among the forms in which it lands from the gas. Atoms count as bonded within 1.22 times the sum of their covalent radii plus 0.1 Å, and hollows of different stacking aren't told apart.", "search": "The learned potential PET-MAD began 36 scans and 80 guesses with the bonds half made, and refined the lowest, which it also tried at 24 other places. Another learned potential climbed from 32 copies of the lowest tops. DFT tried 2 of the lowest paths, and a lower one may exist. Moves between sites and conformers are taken to be faster than the step. One calculator jumped between all these structures, which is the likely cause of any warning on its trajectory's energy.", "known_errors": ["Against 15 barriers of small molecules on Ru, Rh, Ir and NiAl, derived from measurements (three are those of functionals that match molecular beams, one of them RPBE), the mean absolute error was 0.41 eV (46% of the mean size) in rev-vdW-DF2, 0.50 (55%) in r²SCAN+rVV10, 0.35 (39%) in optB88-vdW and 0.16 (18%) in RPBE. On average rev-vdW-DF2 put the 7 from the gas 0.56 eV (77%) too low, the 5 splittings on the surface 0.29 eV (31%) too low and the 3 recombinations 0.28 eV (22%) too high. In rev-vdW-DF2, 29 differences between them of over 0.2 eV (0.87 on average) were 58% off, and 86% had the right sign. So rev-vdW-DF2 missed our pass mark (0.2 eV and 25%, with differences under 50% off and 85% right in sign). RPBE met it. Trends between faces are barely tested. No measured case had a halogen, a precursor or a large ligand, or was on Mo or a silicide.", "In all 26 whole reactions that were checked against tabulated enthalpies (of metal halides, carbonyls and RuO₄), all four methods put the way from the gaseous precursor to the film too far uphill, by a mean 1.6 to 1.9 eV a molecule (47% to 57% of the mean size). Their spread doesn't show this error, and how it's shared among the steps is unknown.", "A random 162 steps were searched again on PET-MAD alone, about three times as hard and from another seed. In rev-vdW-DF2 its top was over 0.1 eV lower (about 14% of a typical barrier) in 24, and that much higher in 11. Only 10 of the lower ones were converged saddles that lead to the products, and those were at most 0.5 eV lower.", "As a test of the program alone, VASP made r²SCAN+rVV10 single points on the same structures for 1099 steps of smaller fragments without spin. Its barriers differed from our DFT code's by a mean 0.004 eV (0.6% of their mean size), and by at most 0.03."], "outcome": "The top is a saddle that was converged on DFT's forces, with a negative curvature along its mode. DFT relaxations from its two sides gave the structures before and after it. Those could stop at 0.05 eV/Å, so either may be a shelf and no true minimum.", "top_above_the_reactants_eV": {"r²SCAN+rVV10": 0.72, "optB88-vdW": 0.62, "RPBE": 1.01}, "reaction_energy_eV": {"rev-vdW-DF2": -0.07, "r²SCAN+rVV10": -0.07, "optB88-vdW": -0.12, "RPBE": -0.09, "range": "0.05 eV, of values near zero (0.05 eV without RPBE)", "signs": "agree"}, "rates": {"about": "By transition-state theory, at kT/h over the highest in free energy of the top and the two sides, with no tunnelling, diffusion or count of equivalent paths. Where two fragments meet, a constant is per site, and is to be multiplied by both coverages. The adsorbate's atoms vibrate harmonically on a rigid slab, with imaginary modes and those under 50 cm⁻¹ raised to that, which understates the entropy of what is loosely bound.", "°C": [200, 300, 400], "forward": {"rev-vdW-DF2_zero_point_change_to_the_top_eV": -0.03, "rev-vdW-DF2_prefactor_over_the_top_at_300_°C_per_s": "6.5e+12", "log10_rate_constant_per_s": {"rev-vdW-DF2": [5.7, 7.0, 7.9], "r²SCAN+rVV10": [5.4, 6.7, 7.6], "optB88-vdW": [6.5, 7.6, 8.4], "RPBE": [2.3, 4.1, 5.4], "range": [4.2, 3.5, 3.0], "range_without_RPBE": [1.1, 0.9, 0.8]}}, "backward": {"rev-vdW-DF2_zero_point_change_to_the_top_eV": 0.0, "rev-vdW-DF2_prefactor_over_the_top_at_300_°C_per_s": "5.4e+11", "log10_rate_constant_per_s": {"rev-vdW-DF2": [3.6, 5.0, 6.0], "r²SCAN+rVV10": [3.3, 4.7, 5.8], "optB88-vdW": [3.9, 5.2, 6.2], "RPBE": [0.0, 2.0, 3.5], "range": [3.9, 3.2, 2.7], "range_without_RPBE": [0.6, 0.5, 0.4]}}}, "in_rev-vdW-DF2": {"apart": {"Zn(C2H5)*": "Zn to 3 Ir", "IrCl3*": "Ir to 2 Ir; Cl to 1 Ir (×2)", "IrCl2*": "Ir to 3 Ir; Cl to 1 Ir", "Zn(C2H5)Cl*": "Zn to 3 Ir; Cl to 1 Ir"}, "along_the_path": {"before": {"eV_against_the_top_on_the_structures_mesh": -0.78, "parting_Ir9–Cl10_Å": 2.28, "forming_Zn1–Cl10_Å": 4.91, "bonded": "Zn to 3 Ir; Ir to 2 Ir; Cl to 1 Ir (×2)"}, "top": {"eV_against_the_top_on_the_structures_mesh": 0.0, "parting_Ir9–Cl10_Å": 2.56, "forming_Zn1–Cl10_Å": 4.26, "bonded": "Zn to 3 Ir; Ir to 2 Ir; Cl to 1 Ir (×2)"}, "after": {"eV_against_the_top_on_the_structures_mesh": -0.62, "parting_Ir9–Cl10_Å": 4.33, "forming_Zn1–Cl10_Å": 2.72, "bonded": "Zn to 3 Ir; Ir to 3 Ir; Cl to 1 Ir (×3)"}}, "at_the_top": {"bonds_to_the_slab_Å": {"Zn1–Ir(s)": [2.59, 2.69, 2.7], "Ir9–Ir(s)": [2.45, 2.68], "Cl11–Ir(s)": [2.42], "Cl12–Ir(s)": [2.42]}, "own_bonds_Å": {"Zn1–C2": 1.97, "C2–C5": 1.53, "Ir9–Cl10": 2.56, "Ir9–Cl11": 2.3, "Ir9–Cl12": 2.31}, "bader_charge_e": -0.26, "bader_charges_e": {"Zn1": 0.6, "C2": -0.25, "C5": 0.04, "Ir9": 0.45, "Cl10": -0.43, "Cl11": -0.33, "Cl12": -0.34}, "work_function_eV": {"clean": 5.75, "with_it": 5.45}, "d_band_centre_of_the_bonded_atoms_when_clean_eV": -2.13, "largest_move_of_a_slab_atom_Å": 0.17, "wavenumbers_cm-1": "107i 12 20 38 39 47 57 60 64 102 120 129 144 181 205 211 219 225 283 295 496 612 888 919 983 1100 1201 1358 1399 1435 1438 2913 2948 2968 2984 3009", "structure_Å": "Zn1 0.00 0.00 2.14; C2 0.06 0.62 4.01; H3 -0.89 0.29 4.47; H4 0.89 0.08 4.50; C5 0.23 2.13 4.07; H6 1.16 2.46 3.59; H7 -0.60 2.66 3.57; H8 0.26 2.49 5.12; Ir9 -6.44 -1.50 2.17; Cl10 -3.95 -1.49 2.75; Cl11 -6.59 0.79 2.44; Cl12 -6.57 -3.79 2.44; Ir(s) 1.36 0.89 0.00; Ir(s) 0.01 -1.50 0.03; Ir(s) -1.39 0.90 0.01; Ir(s) -8.22 -1.49 0.16; Ir(s) -5.43 -1.49 -0.05; Ir(s) -6.84 0.93 0.04; Ir(s) -6.83 -3.89 0.04"}}, "notes_on_the_results": {"doubts": ["IrCl2* is 0.15 eV higher in rev-vdW-DF2 in the lowest pose found with no bond past the usual limit."]}, "run_times": ["a search for a fragment's poses with the learned potential PET-MAD (104 atoms): 493 s on 16 vCPUs (AMD EPYC).", "a search for a step's saddles with the learned potential PET-MAD (108 atoms): 3,963 s on 16 vCPUs (Intel Xeon).", "rev-vdW-DF2 search for a saddle and its ends in our DFT code, with the learned potential PET-MAD choosing the steps (108 atoms): 1,708 s on 16 vCPUs (Intel Xeon).", "rev-vdW-DF2 relaxation of a slab in our DFT code (96 atoms): 58 s on 16 vCPUs (AMD EPYC).", "rev-vdW-DF2 single point on a slab in our DFT code, with a search for lower electronic states, 3 runs (96 to 108 atoms): 37 to 978 s each on 16 vCPUs (AMD EPYC, Intel Xeon).", "r²SCAN+rVV10 single point on a slab in our DFT code, with a search for lower electronic states, 2 runs (96 to 108 atoms): 276 to 991 s each on 16 vCPUs (AMD EPYC, Intel Xeon).", "optB88-vdW single point on a slab in our DFT code, with a search for lower electronic states, 2 runs (96 to 108 atoms): 70 to 139 s each on 16 vCPUs (AMD EPYC).", "RPBE single point on a slab in our DFT code, with a search for lower electronic states, 2 runs (96 to 108 atoms): 52 to 115 s each on 16 vCPUs (AMD EPYC).", "searches for saddles and their ends with a learned potential, and not DFT (108 atoms): 20 s on one shared H100.", "rev-vdW-DF2 force constants of an adsorbate by finite differences in our DFT code, 2 runs (108 atoms): 1,073 to 1,130 s each on 16 vCPUs (AMD EPYC)."]}